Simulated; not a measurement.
{"formula": "Al2Si4O10(O2)", "space_group": "P-1", "property": "surface energy and band edges", "of": {"face": "(0 0 1)", "termination": "2 O, with O at 0.27 Å beneath it as cut"}, "method": {"name": "r²SCAN+rVV10 on a slab, with HSE06 for the band edges that are marked so", "program": "dft", "known_error": "In our tests on ten faces, ionisation energies were on average 0.4 eV off in HSE06 and 0.8 in r²SCAN, and up to 1.1 and 1.7 too low (MgO), and seven faces' affinities 0.3 and 0.4 eV off on average, and up to 0.9 and 1.2; the surface energy is untested."}, "notes": ["Layers, chains or molecules can stay where the learned potential left them, with forces under the limit, so the outer atoms' moves are unsure.", "The cut breaks no bond between nearest neighbours.", "The slab is bare and stoichiometric. A learned potential (PET-OMat) chose its cut and starting positions, from which r²SCAN+rVV10 relaxed it, with its middle held. A reconstruction may have been missed.", "The remaining notes are on the crystal's structure and ground state.", "The gap in r²SCAN+rVV10 is typically 20 to 30% too narrow, by our tests."], "values": {"surface_energy_J_per_m2": 0.13, "cleavage_energy_meV_per_A2": 16.2, "ionisation_energy_eV": 7.5, "electron_affinity_eV": 3.64, "ionisation_energy_hse06_eV": 8.51, "electron_affinity_hse06_eV": 2.8, "gap_at_face_eV": 3.86, "tensile_surface_stress_averaged_over_directions_N_per_m": -0.2, "outer_atoms_move_out_from_slab_middle_A": {"O": 0.01}}, "structure": {"cell": {"a": 5.214, "b": 5.222, "c": 9.274, "alpha": 85.96, "beta": 79.53, "gamma": 60.08}, "sites": [["Al", "2i", 0.1857, 0.1854, -0.0002], ["Si", "2i", 0.2394, 0.5065, 0.7033], ["Si", "2i", 0.4151, 0.1499, 0.2978], ["O", "2i", 0.0569, 0.9217, 0.072], ["O", "2i", 0.0624, 0.2839, 0.3643], ["O", "2i", 0.1394, 0.4959, 0.8802], ["O", "2i", 0.3937, 0.174, 0.6367], ["O", "2i", 0.4724, 0.6288, 0.6655], ["O", "2i", 0.4591, 0.1028, 0.1205]], "relaxed_in": "r²SCAN+rVV10", "starting_structure": "a calculated one from the Alexandria database", "slab": {"atoms": 54, "thickness_A": 27.4, "surface_cell": {"a": 5.21, "b": 5.22, "gamma": 60.1}}}, "ground_state": {"method": "r²SCAN+rVV10", "program": "dft", "energy_above_hull_meV_per_atom": 82, "magnetic_order": "none"}, "run_times": {"this_property": ["The learned potential PET-OMat, first guess at the structure, which DFT may not use (18 atoms): 11 s on 4 vCPUs (Intel Xeon).", "The learned potential PET-OMat, screening and relaxations of candidate slabs (at most 128 atoms, 16 faces): 14 min on 16 vCPUs (AMD EPYC).", "r²SCAN+rVV10 relaxation in a fixed cell (36 atoms, 16 k-points, cell with vacuum, 7 steps): 44 s on 4 vCPUs (Intel Xeon 6975P-C).", "r²SCAN+rVV10 relaxation in a fixed cell (54 atoms, 16 k-points, cell with vacuum, 2 steps): 3 s on one H100 GPU.", "r²SCAN+rVV10 single point, 2 runs: 12 s (18 atoms, 48 k-points) and 23 s (36 atoms, 16 k-points, cell with vacuum) on 4 vCPUs (Intel Xeon).", "r²SCAN+rVV10 single point (54 atoms, 16 k-points, cell with vacuum): 10 s on 16 vCPUs (AMD EPYC).", "r²SCAN+rVV10 single point with band energies (54 atoms, 16 k-points, bands at 38 k-points, cell with vacuum): 36 s on 16 vCPUs (Intel Xeon).", "r²SCAN+rVV10 single point with band energies (18 atoms, 32 k-points, bands at 1 k-point): 10 s on 4 vCPUs (Intel Xeon).", "HSE06 single point with band energies (18 atoms, 32 k-points, bands at 2 k-points): 11 s on 16 vCPUs (AMD EPYC).", "r²SCAN+rVV10 single point (36 atoms, 9 k-points, cell with vacuum): 13 s on 16 vCPUs (Intel Xeon).", "HSE06 single point (36 atoms, 9 k-points, cell with vacuum): 27 s on 16 vCPUs (Intel Xeon).", "r²SCAN+rVV10 single point with band energies (18 atoms, 32 k-points, bands at 1 k-point): 4 s on 4 vCPUs (AMD EPYC 9R45).", "Together these used 4.1 vCPU-hours and 3 s of an H100."]}}